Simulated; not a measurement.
{"formula": "Li2YbPuF8", "space_group": "I-4", "property": "a calculation that gave no result", "of": {"calculation": "relaxation and ground state"}, "method": {"name": "r²SCAN+U (U = 1 eV on Pu)", "program": "dft"}, "structure": {"left_out_as_possibly_compressed": true, "relaxed_in": null, "starting_structure": "a calculated one from the Alexandria database"}, "notes_on_the_results": {"notes": ["The electrons settled in another state when the bands were calculated."]}, "run_times": {"relaxation_and_ground_state": ["The learned potential PET-OMat, first guess at the structure, which DFT may not use (12 atoms): 7 s on 4 vCPUs (Intel Xeon).", "r²SCAN+U single point, 13 runs (spin-polarised): from 97 s (12 atoms, 75 k-points) to 21 min (24 atoms, 16 k-points, light settings) on 4 vCPUs (Intel Xeon), summing to 1.8 h.", "r²SCAN+U single point, 11 runs (spin-polarised): from 3.1 min (12 atoms, 72 k-points) to 28 min (24 atoms, 120 k-points, light settings) on 16 vCPUs, summing to 1.8 h.", "r²SCAN+U single point, 2 runs (24 atoms, 294 k-points, spin-polarised): 22 to 26 min each on 32 vCPUs (Intel Xeon).", "r²SCAN+U search for the lowest filling of the orbitals, 5 runs (spin-polarised, light settings): from 2.2 min to 9.0 min (both of those: 12 atoms, 16 k-points) on 4 vCPUs (Intel Xeon), summing to 31 min.", "r²SCAN+U relaxation, with its SCF unconverged, 5 runs (spin-polarised): from 1.7 min (12 atoms, 5×5×5 k-mesh) to 6.1 min (12 atoms, 600 k-points) on 16 vCPUs, summing to 20 min.", "r²SCAN+U relaxation, 5 runs (12 atoms, spin-polarised): from 93 s (96 k-points, 2 steps) to 31 min (245 k-points, 15 steps) on 16 vCPUs, summing to 72 min.", "r²SCAN+U relaxation, 2 runs (spin-polarised): 12 min (24 atoms, 128 k-points, 2 steps) and 19 min (12 atoms, 600 k-points, 6 steps) on 32 vCPUs (Intel Xeon).", "r²SCAN+U single point, with its SCF unconverged (12 atoms, 72 k-points, spin-polarised): 5.0 min on 4 vCPUs (Intel Xeon).", "r²SCAN+U single point, with its SCF unconverged, 2 runs (spin-polarised): 2.2 min (12 atoms, 180 k-points, light settings) and 15 min (24 atoms, 294 k-points) on 16 vCPUs (Intel Xeon).", "r²SCAN+U single point with band energies, with its SCF unconverged, 4 runs (24 atoms, 294 k-points, bands at 238 k-points, spin-polarised): 16 to 25 min each on 16 vCPUs (Intel Xeon), summing to 88 min.", "r²SCAN+U single point with band energies, 2 runs (24 atoms, 294 k-points, bands at 238 k-points, spin-polarised): 31 to 40 min each on 32 vCPUs (Intel Xeon).", "Together these used 171 vCPU-hours."]}}